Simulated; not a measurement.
{"material": "amorphous SiO₂/largely crystalline HfO₂ with an oxide layer of 75% V and 25% Sc", "family": "dipole layers between amorphous silica and largely crystalline hafnia", "design": {"dopant": "V", "codopant": "Sc", "share": 25}, "added_cations_1e14_per_cm2": {"Sc": 1.81, "V": 5.44}, "method": "Learned potentials made this structure. NEP89 quenched the two films, and PET-MAD relaxed them, and then, with every mass set to 25 u, melted the middle of the stack at 5000 K, held it at 3200 K for 4.5 ps, cooled it to 1400 K in 9 ps and then to 100 K, and relaxed it. r²SCAN at 500 eV (PAW, Γ point, dipole correction) then relaxed it for up to 12 steps, towards 0.12 eV/Å. Atoms tagged 0 stayed where the potentials put them, and those tagged 2 moved as one body. The undoped stacks' and crystalline oxides' values were calculated beforehand in the DFT code, with the same PAW files. A threshold shift is the vacuum step of a blank, which is the same stack with a layer of HfO₂, less this stack's.", "check_against_measurements": "This method missed its check: for six elements, differences between mean shifts were 0.32 V off, where 0.25 was allowed and predicting no change gives 0.44. That supports a large change's direction, and not its size. The other quantities are unchecked. Measured with Sc alone, in other stacks: −0.05 V for a whole film of its oxide, with fixed charge taken out (Adachi et al., ECS Transactions 11(4), 157, 2007). No measured shift was compared for V.", "limits": "There is no silicon channel, gate metal or fixed charge, and the layer was put at the interface by hand. The potentials have no explicit long-range electrostatics. PET-MAD's energies favour large dipoles more than r²SCAN's do, so it probably exaggerates differences between layers. The slab's free faces can set its gap. The melt's height is fixed by an assumed volume for each oxide, which the added thickness mostly repeats.", "note": "This is one small glass. Its step scatters from glass to glass by 0.6 to 1.2 V, depending on the layer, so only the mean of many is a prediction. A state's shares are as the DFT code divides it among the atoms, and another division would give other shares.", "zero_of_the_shifts": "The blank only adds HfO₂ to HfO₂, which should shift nothing, yet its vacuum step lies 0.26 ± 0.05 V from that of the stack with no layer, for an unknown cause. So the zero of these shifts is unsure by about that much, and those from the blank were mostly more negative than the measured ones. This layer's mean shift is negative from the blank and positive from the stack with no layer, so the calculation doesn't show which way it moves a threshold.", "threshold_shift_of_all_cells_V": {"mean": -0.127, "standard_error": 0.072, "cells": 121, "mean_from_the_stack_with_no_layer": 0.141}, "left_out_of_the_mean_because": "the gap was under 0.2 eV", "r2SCAN": {"vacuum_step_hafnia_less_silica_eV": -2.247, "slab_gap_eV": 0.048, "highest_filled_state_shares": {"O": 0.94, "Si": 0.06, "Hf": 0.0, "V": 0.0, "Sc": 0.0}, "lowest_empty_state_shares": {"O": 0.25, "Si": 0.0, "Hf": 0.02, "V": 0.73, "Sc": 0.0}, "threshold_shift_V": 1.296, "largest_force_left_eV_per_angstrom": 0.263, "dopants": {"Sc": {"effective_coordination_number": 4.67, "oxygen_bond_angstrom": 2.053, "share_of_its_oxygens_on_Si": 0.0, "share_of_its_oxygens_on_Hf": 0.7}, "V": {"effective_coordination_number": 3.86, "oxygen_bond_angstrom": 1.716, "share_of_its_oxygens_on_Si": 0.23, "share_of_its_oxygens_on_Hf": 0.45}}, "Si_O_Si_bridges": 44, "oxygens_on_one_Si": 8, "O_O_bonds": 0}, "structure_from_the_learned_potentials": {"cell_angstrom": [10.5, 10.5, 30.0], "elements": "O O O O Si O O Si O O O Si O O Si O O Si O O O O O O O O O O Si O Si O Si O O Si O Si O O O O Si O Si O O Si O O Si Si Si O O Si O O O O O Si Si O Si Si O Si Si Si O O O O O O O O O O Hf Hf Hf Hf Hf O Hf O O Hf Hf O O O O O O O O Hf O O O Hf Hf O Hf O O Hf Hf O Hf O O Hf O O O O O O Hf O O Hf Hf Hf O O Hf Hf Hf O Hf O O O O O O O O O O V O O O Sc O V O O O Sc O O V V O O O V O O O O O V", "tags": "01000010101100001000110010110110011101110110101010101000111111100011011021212121222121112212122222112212122111122221211112211211211122221111122111111111111111111111111111", "positions_angstrom": [[1.927, 1.31, 7.811], [5.658, 2.504, 10.186], [3.949, 4.829, 6.04], [0.362, 1.265, 5.69], [1.901, 1.433, 6.178], [4.692, 8.739, 5.556], [4.618, 4.207, 12.867], [2.369, 4.428, 6.17], [9.949, 3.528, 13.994], [0.579, 6.617, 7.614], [8.652, 7.62, 13.354], [4.471, 4.893, 11.378], [9.398, 4.539, 7.391], [5.057, 4.369, 8.241], [8.849, 8.543, 6.236], [2.846, 0.21, 5.664], [0.245, 9.15, 12.477], [0.757, 1.27, 8.928], [10.086, 7.746, 5.515], [2.122, 8.178, 6.035], [8.629, 10.48, 11.824], [9.797, 7.819, 10.175], [7.41, 8.107, 5.603], [7.438, 3.297, 8.616], [1.28, 2.515, 9.879], [5.612, 6.641, 6.85], [4.558, 8.124, 9.858], [0.28, 7.679, 14.672], [5.364, 5.053, 6.81], [0.321, 6.55, 12.174], [2.432, 2.788, 10.989], [6.166, 9.104, 7.674], [8.04, 3.655, 7.139], [1.718, 3.186, 12.407], [0.236, 5.335, 9.746], [8.373, 7.862, 9.308], [9.86, 1.13, 8.123], [10.26, 0.023, 11.743], [3.496, 1.526, 11.193], [0.174, 1.2, 12.816], [2.357, 2.89, 5.617], [7.597, 9.266, 9.809], [7.05, 7.437, 13.226], [6.804, 4.389, 6.329], [0.702, 2.566, 13.49], [1.598, 4.3, 7.626], [6.716, 8.396, 11.976], [5.981, 8.136, 6.366], [6.05, 0.356, 11.654], [1.528, 5.65, 5.415], [5.005, 1.142, 10.654], [9.491, 1.085, 6.536], [6.091, 3.823, 9.377], [8.904, 10.156, 6.084], [3.611, 9.394, 7.862], [0.962, 7.053, 6.097], [3.298, 4.097, 10.594], [1.972, 7.358, 10.282], [7.566, 6.518, 9.361], [0.417, 0.229, 10.246], [5.88, 4.896, 10.594], [7.26, 9.776, 11.301], [3.418, 7.702, 10.945], [8.875, 8.168, 7.81], [4.966, 9.235, 8.753], [0.256, 5.11, 8.129], [4.002, 6.386, 11.699], [0.466, 6.76, 10.535], [3.306, 9.262, 6.263], [10.244, 7.745, 13.101], [5.008, 0.198, 9.383], [8.444, 2.309, 6.316], [2.579, 6.562, 24.522], [2.57, 0.108, 20.971], [2.575, 1.312, 24.525], [9.998, 9.369, 16.935], [6.077, 9.002, 24.581], [0.931, 5.611, 18.934], [4.324, 1.352, 22.571], [0.88, 0.264, 18.95], [9.577, 5.191, 23.051], [4.327, 2.605, 24.155], [0.828, 7.854, 24.153], [9.669, 4.562, 18.993], [7.826, 7.855, 24.152], [0.472, 3.237, 19.721], [0.831, 6.95, 20.472], [4.064, 0.051, 18.806], [7.826, 1.355, 22.57], [0.827, 2.604, 24.154], [2.402, 4.197, 19.133], [2.578, 9.002, 24.585], [7.776, 5.685, 18.743], [0.828, 4.076, 22.765], [0.823, 1.353, 22.569], [2.577, 3.753, 24.582], [9.576, 6.559, 24.523], [7.824, 6.604, 22.568], [8.623, 1.984, 16.011], [1.068, 1.484, 20.466], [6.075, 6.561, 24.523], [9.577, 3.75, 24.576], [3.328, 7.666, 15.492], [2.579, 10.441, 23.056], [9.76, 9.552, 19.088], [6.077, 1.312, 24.525], [6.077, 5.191, 23.052], [6.812, 5.804, 13.203], [9.55, 5.574, 20.818], [7.714, 7.011, 20.518], [4.359, 1.087, 20.384], [7.826, 9.327, 22.765], [6.077, 10.441, 23.055], [9.578, 8.999, 24.576], [6.078, 3.753, 24.58], [7.673, 1.446, 20.487], [4.325, 6.602, 22.566], [8.046, 7.967, 15.904], [5.937, 7.819, 20.467], [5.042, 5.195, 15.372], [6.188, 5.327, 20.884], [4.327, 4.075, 22.766], [4.326, 7.853, 24.153], [6.173, 0.172, 20.948], [9.63, 6.69, 17.233], [7.827, 2.605, 24.154], [3.979, 6.41, 16.8], [6.278, 4.169, 19.227], [4.327, 9.325, 22.766], [2.584, 5.361, 20.86], [4.14, 8.683, 13.986], [4.259, 6.756, 20.352], [9.578, 10.44, 23.053], [0.831, 9.327, 22.766], [2.577, 5.19, 23.053], [7.826, 4.077, 22.764], [7.868, 8.283, 18.589], [9.442, 8.159, 20.611], [5.825, 2.536, 20.199], [9.543, 0.464, 20.797], [0.8, 8.273, 18.955], [9.577, 1.308, 24.526], [0.826, 6.602, 22.568], [2.612, 4.832, 16.855], [3.333, 8.734, 12.185], [9.777, 7.941, 16.104], [4.027, 2.617, 15.978], [6.409, 2.992, 14.287], [2.08, 2.512, 17.719], [5.27, 1.448, 15.0], [5.961, 7.982, 14.294], [7.614, 7.1, 17.408], [2.647, 7.937, 20.756], [1.502, 2.476, 14.934], [5.984, 6.851, 17.209], [2.596, 9.285, 19.178], [4.193, 0.045, 14.354], [10.074, 3.984, 16.993], [2.478, 3.141, 16.26], [5.854, 4.575, 14.046], [4.403, 4.97, 18.863], [8.21, 3.262, 19.685], [6.541, 2.799, 17.554], [9.165, 3.658, 15.594], [3.628, 7.476, 18.467], [6.459, 0.427, 16.291], [2.888, 2.568, 20.253], [8.112, 0.608, 18.591], [7.998, 4.78, 15.617], [7.446, 1.439, 17.158]]}, "structure_after_r2SCAN": {"cell_angstrom": [10.5, 10.5, 30.0], "elements": "O O O O Si O O Si O O O Si O O Si O O Si O O O O O O O O O O Si O Si O Si O O Si O Si O O O O Si O Si O O Si O O Si Si Si O O Si O O O O O Si Si O Si Si O Si Si Si O O O O O O O O O O Hf Hf Hf Hf Hf O Hf O O Hf Hf O O O O O O O O Hf O O O Hf Hf O Hf O O Hf Hf O Hf O O Hf O O O O O O Hf O O Hf Hf Hf O O Hf Hf Hf O Hf O O O O O O O O O O V O O O Sc O V O O O Sc O O V V O O O V O O O O O V", "tags": "01000010101100001000110010110110011101110110101010101000111111100011011021212121222121112212122222112212122111122221211112211211211122221111122111111111111111111111111111", "positions_angstrom": [[1.927, 1.31, 7.811], [5.72, 2.494, 10.194], [3.949, 4.829, 6.04], [0.362, 1.265, 5.69], [1.901, 1.433, 6.178], [4.692, 8.739, 5.556], [4.863, 4.096, 12.794], [2.369, 4.428, 6.17], [10.319, 3.452, 14.088], [0.579, 6.617, 7.614], [8.902, 7.643, 13.259], [4.565, 4.872, 11.373], [9.398, 4.539, 7.391], [5.057, 4.369, 8.241], [8.849, 8.543, 6.236], [2.846, 0.21, 5.664], [0.427, 9.138, 12.376], [0.757, 1.27, 8.928], [10.086, 7.746, 5.515], [2.122, 8.178, 6.035], [8.732, 10.482, 11.92], [9.976, 7.858, 10.095], [7.41, 8.107, 5.603], [7.438, 3.297, 8.616], [1.335, 2.499, 9.889], [5.612, 6.641, 6.85], [4.641, 8.064, 9.824], [0.704, 7.552, 14.441], [5.364, 5.053, 6.81], [0.494, 6.495, 12.058], [2.518, 2.795, 10.953], [6.166, 9.104, 7.674], [8.04, 3.655, 7.139], [1.881, 3.201, 12.392], [0.278, 5.296, 9.734], [8.477, 7.853, 9.34], [9.86, 1.13, 8.123], [10.369, 0.013, 11.732], [3.571, 1.529, 11.202], [0.353, 1.164, 12.793], [2.357, 2.89, 5.617], [7.702, 9.267, 9.898], [7.329, 7.304, 13.19], [6.804, 4.389, 6.329], [0.998, 2.455, 13.496], [1.598, 4.3, 7.626], [6.776, 8.47, 12.165], [5.981, 8.136, 6.366], [6.153, 0.425, 11.775], [1.528, 5.65, 5.415], [5.08, 1.146, 10.698], [9.491, 1.085, 6.536], [6.106, 3.822, 9.36], [8.904, 10.156, 6.084], [3.611, 9.394, 7.862], [0.962, 7.053, 6.097], [3.38, 4.112, 10.572], [2.122, 7.263, 10.196], [7.703, 6.532, 9.561], [0.442, 0.228, 10.217], [5.94, 4.907, 10.552], [7.368, 9.782, 11.372], [3.518, 7.652, 10.926], [8.875, 8.168, 7.81], [4.966, 9.235, 8.753], [0.256, 5.11, 8.129], [4.124, 6.368, 11.781], [0.586, 6.738, 10.44], [3.306, 9.262, 6.263], [10.493, 7.712, 12.976], [5.095, 0.135, 9.489], [8.444, 2.309, 6.316], [3.29, 5.918, 24.386], [3.29, -0.529, 20.834], [3.286, 0.668, 24.389], [10.527, 8.997, 16.866], [6.788, 8.358, 24.445], [1.626, 4.978, 18.824], [5.035, 0.708, 22.435], [1.606, -0.369, 18.809], [10.289, 4.546, 22.915], [5.038, 1.961, 24.019], [1.539, 7.21, 24.017], [10.365, 3.9, 18.983], [8.537, 7.211, 24.016], [1.207, 2.554, 19.521], [1.55, 6.336, 20.34], [4.78, -0.56, 18.668], [8.537, 0.71, 22.434], [1.538, 1.96, 24.018], [3.129, 3.584, 18.979], [3.289, 8.358, 24.448], [8.506, 5.021, 18.654], [1.54, 3.432, 22.629], [1.534, 0.709, 22.433], [3.289, 3.109, 24.446], [10.287, 5.915, 24.387], [8.535, 5.96, 22.432], [9.09, 1.775, 16.016], [1.782, 0.828, 20.319], [6.786, 5.917, 24.387], [10.288, 3.106, 24.44], [3.724, 7.284, 15.394], [3.291, 9.796, 22.92], [10.448, 8.887, 18.957], [6.788, 0.668, 24.389], [6.788, 4.547, 22.916], [7.228, 5.659, 12.983], [10.27, 4.911, 20.735], [8.423, 6.393, 20.354], [5.067, 0.468, 20.248], [8.538, 8.683, 22.629], [6.788, 9.797, 22.919], [10.289, 8.355, 24.44], [6.789, 3.108, 24.444], [8.344, 0.782, 20.319], [5.036, 5.958, 22.43], [8.564, 7.468, 15.84], [6.64, 7.188, 20.328], [5.719, 4.861, 15.229], [6.895, 4.713, 20.773], [5.038, 3.431, 22.63], [5.038, 7.209, 24.017], [6.858, -0.475, 20.817], [10.461, 6.282, 16.933], [8.539, 1.961, 24.018], [4.584, 6.027, 16.568], [6.961, 3.553, 19.135], [5.038, 8.681, 22.63], [3.287, 4.722, 20.739], [4.451, 8.323, 13.852], [4.967, 6.128, 20.214], [10.29, 9.796, 22.917], [1.542, 8.683, 22.63], [3.289, 4.546, 22.917], [8.538, 3.433, 22.628], [8.667, 7.532, 18.478], [10.181, 7.508, 20.53], [6.53, 1.931, 20.146], [10.226, -0.173, 20.612], [1.494, 7.654, 18.818], [10.288, 0.664, 24.39], [1.537, 5.957, 22.432], [3.33, 4.378, 16.617], [3.439, 8.693, 12.148], [10.316, 7.6, 15.959], [4.645, 2.257, 15.311], [7.007, 2.838, 13.903], [3.03, 2.004, 17.447], [5.923, 1.028, 14.345], [6.248, 7.571, 14.354], [8.262, 6.383, 17.208], [3.354, 7.31, 20.622], [1.92, 2.194, 14.829], [6.621, 6.282, 17.185], [3.299, 8.679, 19.023], [4.66, -0.356, 14.299], [10.731, 3.582, 16.923], [3.186, 2.724, 15.965], [6.309, 4.354, 13.76], [5.088, 4.356, 18.796], [8.891, 2.592, 19.527], [6.91, 2.201, 17.472], [9.619, 3.438, 15.697], [4.309, 6.893, 18.339], [7.047, 0.099, 15.795], [3.585, 1.928, 20.077], [8.559, 0.031, 18.369], [8.517, 4.659, 15.979], [7.885, 0.933, 16.97]]}, "run_times": ["melt and quench of 2 cells with the learned potential PET-MAD, 64 runs (170 atoms): 3,135 to 6,532 s each on 4 vCPUs (AMD EPYC).", "r²SCAN relaxation, 127 runs (170 atoms): 95 to 1,466 s each on 16 vCPUs (AMD EPYC, Intel Xeon).", "HSE06 single point, 4 runs (170 atoms): 606 to 835 s each on 16 vCPUs (AMD EPYC)."]}